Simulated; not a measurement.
{"formula": "Gd2US5", "space_group": "Pnma", "property": "a calculation that gave no result", "of": {"calculation": "the dielectric response"}, "method": {"name": "the dielectric response, for the crystal as relaxed in r²SCAN", "program": "dft"}, "notes": ["Perturbation theory here doesn't take r²SCAN with spin. So this calculation moves atoms for the vibrations and the Born charges, and takes the electronic permittivity from HSE06, or failing that from PBEsol. It also repeats the whole in PBEsol, for comparison. But where the gap on the k-mesh is under 0.3 eV, it first relaxes the crystal again, with a U or in PBEsol, and in PBEsol perturbation theory gives everything.", "The remaining notes are on the crystal's structure and ground state.", "A partly filled 5f shell has several states in r²SCAN, and a calculation can end in one that is up to 0.1 eV per atom above the lowest, with another gap and another ranking of the magnetic orders.", "The ground state's moments on uranium are the spins alone, without the orbital moments that spin–orbit coupling brings. The real moments on uranium, and their order, may be quite different, or they may vanish.", "r²SCAN puts the filled 5f levels of uranium too high and the empty ones too low, so the real gap may be much wider than r²SCAN's.", "With spin–orbit coupling a gap in r²SCAN is usually too narrow, so it needn't be nearer the real one than the gap without.", "r²SCAN can choose the wrong magnetic order, or give one to a crystal that really has none."], "caution": "The crystal's structure or ground state is in some doubt; see the notes after the results.", "structure": {"cell": {"a": 11.763, "b": 8.013, "c": 7.449}, "sites": [["Gd", "8d", 0.1784, 0.0011, 0.0153], ["U", "4c", 0.489, 0.25, 0.0768], ["S", "4c", 0.2164, 0.25, 0.2973], ["S", "4c", 0.3149, 0.25, 0.8264], ["S", "4c", 0.4996, 0.25, 0.4604], ["S", "8d", 0.0998, 0.0436, 0.6601]], "relaxed_in": "r²SCAN", "starting_structure": "a calculated one from the Materials Project"}, "ground_state": {"method": "r²SCAN", "program": "dft", "energy_above_hull_meV_per_atom": 0, "magnetic_order": "ferrimagnetic", "kind_of_order_is_decided_in_this_method": false}, "notes_on_the_results": {"notes": ["It was stopped before it finished.", "The remaining notes are on the crystal's structure and ground state.", "The magnetic order is undecided, since the lowest states are too close to rank with confidence.", "The gap depends on the order: in r²SCAN and on the same k-points, another state, with opposed spins and no net moment, has a gap that is 0.13 eV wider."]}, "run_times": {"this_calculation": ["r²SCAN+U single point, 4 runs (32 atoms, spin-polarised): from 2.8 min (18 k-points) to 8.9 min (72 k-points) on 16 vCPUs (Intel Xeon), summing to 23 min.", "r²SCAN+U search for the lowest filling of the orbitals (32 atoms, 4 k-points, spin-polarised, light settings): 8.7 min on 4 vCPUs (Intel Xeon).", "r²SCAN+U relaxation (32 atoms, 36 k-points, spin-polarised, 6 steps): 26 min on 16 vCPUs (Intel Xeon).", "r²SCAN+U single point with band energies, 2 runs (32 atoms, 72 k-points, spin-polarised): 8.1 min (bands at 4 k-points) and 16 min (bands at 72 k-points) on 16 vCPUs (Intel Xeon).", "r²SCAN+U finite-difference Γ-point phonons with their ground state, unfinished (32 atoms, 72 k-points, spin-polarised): 5.0 h on 16 vCPUs (Intel Xeon).", "Together these used 100 vCPU-hours."]}}